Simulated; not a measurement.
{"material": "amorphous Si₀.₈P₀.₂O₂.₁ on GaAs", "family": "amorphous insulators on silicon, germanium and other cubic channels", "design": {"channel": "GaAs", "host": "Si", "guest": "P", "share": 0.2, "nitrogen": 0}, "what": "one periodic stack of amorphous Si₀.₈P₀.₂O₂.₁ and GaAs(001), with two interfaces", "formula": "Ga48As40O117P10Si40", "method": "A stack is periodic, with two abrupt interfaces on GaAs(001), and has no native oxide, interlayer, hydrogen or fixed charge. Both of the channel's faces end in Ga. The insulator has just enough extra anions to take the electrons of the faces' cut bonds. The insulator was melted and quenched between the faces by the learned potential PET-MAD, with every mass set to 25 u, under restraints that keep the channel whole, its back bonds free of anions, the anions apart and the film unpolarised. Then r²SCAN relaxed it for up to about eight steps at one k-point, with the channel's inner planes held, and lined up the two sides by the potentials at their atoms. The insulator's edges are medians over 6 cells of the glass alone, which PET-MAD quenched and r²SCAN relaxed. They are from PBE0 with 1/ε∞ of exact exchange, in one snapshot of PET-MAD's zero-point and 300 K vibrations. The channel's edges are HSE06's at r²SCAN's lattice, with the valence edge raised as spin–orbit coupling raises r²SCAN's. The code is our DFT code, but for the channel's lattice and spin–orbit shift and the glass's ε∞, which are VASP's.", "check_against_measurements": {"summary": "This method failed its check, against internal photoemission from one group on 12 channels and photoemission from seven groups on silicon. Between channels, a change in the insulator's conduction edge over the channel's valence edge was 0.68 eV off (root mean square), where 0.5 was allowed and predicting no change gives 0.70. A change of insulator was 0.69 eV off for electrons, against 0.64, and 0.87 for holes, against 0.92. Without silica, both were about twice as far off as predicting no change. Against internal photoemission, the conduction edges of insulators other than silica lay 0.5 eV too low on silicon, on average, and 0.5 eV too high on germanium. Barriers for holes were 0.7 eV too high on average, and Al₂O₃'s and HfO₂'s on silicon 0.9 to 2.3 eV too high. Nine of the alloy channels weren't compared, SiGe among them. The channel's gap, which the barrier for electrons subtracts, is unchecked, as are the density, the permittivity and the bonds.", "properties": {}}, "caveats": ["The potential feels no long-range field, and it sets where the ions near the interface end up, and so the interface's dipole. Melting eight pairs again in r²SCAN moved their mean barriers by up to 0.7 eV, and the standard errors leave that out.", "A stack has a gap if r²SCAN gives it over 0.3 eV at its one k-point. The others are averaged in, and the mean is unsound if they are the majority.", "By our own rule, a cell is partly crystallised if its cations' strongest Bragg peak is over half a perfect crystal's. Glassy ones have 0.15 to 0.4 of it, and some lie between.", "The hybrid's gaps of these glasses can miss those of real films by about 2 eV either way. Silica's is 9.9 eV against a measured 8.9 (Afanas'ev and Stesmans, 2000)."], "this_stack": {"electron_barrier_ev": 3.937, "hole_barrier_ev": 4.059, "r2scan_gap_at_one_k_point_ev": 0.189}, "mean_of_all_stacks": {"electron_barrier_ev": 3.661, "hole_barrier_ev": 4.335, "percent_with_a_gap": 50.0}, "partly_crystallised": false, "strongest_bragg_peak_of_the_cations": 0.17, "mean_atom_of_the_channel_faces": {"bonds_to_insulator_anions": 2.125, "bonds_to_insulator_cations": 0.0, "bonds_along_the_face": 0.0, "share_with_under_four_bonds": 0.125}, "largest_force_left_ev_angstrom": 0.073, "quench_ps": 13.8, "structure_from_learned_potential": {"lattice_angstrom": [[11.336, 0.0, 0.0], [0.0, 11.336, 0.0], [0.0, 0.0, 34.16]], "sites_fractional": [["Ga", 0.9811, 0.9872, 0.4073], ["Ga", 0.2534, 0.2623, 0.402], ["Ga", 0.0301, 0.5367, 0.4216], ["Ga", 0.2385, 0.7003, 0.4437], ["Ga", 0.4978, 0.0479, 0.4215], ["Ga", 0.7323, 0.2242, 0.4249], ["Ga", 0.5526, 0.5515, 0.4196], ["Ga", 0.7593, 0.7612, 0.4059], ["As", 0.1137, 0.3885, 0.3711], ["As", 0.3796, 0.1294, 0.3684], ["As", 0.1354, 0.8704, 0.3752], ["As", 0.3744, 0.6374, 0.3832], ["As", 0.6372, 0.3827, 0.3804], ["As", 0.8634, 0.1316, 0.3734], ["As", 0.6133, 0.8891, 0.3766], ["As", 0.8879, 0.6267, 0.3709], ["Ga", 0.9964, 0.2498, 0.3319], ["Ga", 0.2446, 0.9962, 0.3316], ["Ga", 0.0085, 0.7596, 0.3317], ["Ga", 0.2577, 0.5068, 0.3342], ["Ga", 0.5093, 0.2636, 0.3329], ["Ga", 0.7455, 0.0005, 0.3326], ["Ga", 0.4972, 0.7548, 0.3353], ["Ga", 0.7553, 0.5003, 0.3334], ["As", 0.125, 0.125, 0.2904], ["As", 0.375, 0.375, 0.2904], ["As", 0.125, 0.625, 0.2904], ["As", 0.375, 0.875, 0.2904], ["As", 0.625, 0.125, 0.2904], ["As", 0.875, 0.375, 0.2904], ["As", 0.625, 0.625, 0.2904], ["As", 0.875, 0.875, 0.2904], ["Ga", 0.0, 0.0, 0.2489], ["Ga", 0.25, 0.25, 0.2489], ["Ga", 0.0, 0.5, 0.2489], ["Ga", 0.25, 0.75, 0.2489], ["Ga", 0.5, 0.0, 0.2489], ["Ga", 0.75, 0.25, 0.2489], ["Ga", 0.5, 0.5, 0.2489], ["Ga", 0.75, 0.75, 0.2489], ["As", 0.125, 0.375, 0.2074], ["As", 0.375, 0.125, 0.2074], ["As", 0.125, 0.875, 0.2074], ["As", 0.375, 0.625, 0.2074], ["As", 0.625, 0.375, 0.2074], ["As", 0.875, 0.125, 0.2074], ["As", 0.625, 0.875, 0.2074], ["As", 0.875, 0.625, 0.2074], ["Ga", 0.0, 0.25, 0.1659], ["Ga", 0.25, 0.0, 0.1659], ["Ga", 0.0, 0.75, 0.1659], ["Ga", 0.25, 0.5, 0.1659], ["Ga", 0.5, 0.25, 0.1659], ["Ga", 0.75, 0.0, 0.1659], ["Ga", 0.5, 0.75, 0.1659], ["Ga", 0.75, 0.5, 0.1659], ["As", 0.125, 0.125, 0.1244], ["As", 0.375, 0.375, 0.1244], ["As", 0.125, 0.625, 0.1244], ["As", 0.375, 0.875, 0.1244], ["As", 0.625, 0.125, 0.1244], ["As", 0.875, 0.375, 0.1244], ["As", 0.625, 0.625, 0.1244], ["As", 0.875, 0.875, 0.1244], ["Ga", 0.0059, 0.9995, 0.0827], ["Ga", 0.2564, 0.2456, 0.0838], ["Ga", 0.0017, 0.4986, 0.087], ["Ga", 0.2591, 0.7482, 0.0834], ["Ga", 0.4919, 0.0035, 0.0819], ["Ga", 0.7473, 0.2551, 0.0816], ["Ga", 0.5019, 0.4964, 0.0806], ["Ga", 0.7517, 0.7482, 0.0852], ["As", 0.14, 0.3907, 0.0482], ["As", 0.3635, 0.1218, 0.0394], ["As", 0.1375, 0.874, 0.0425], ["As", 0.3943, 0.6401, 0.0405], ["As", 0.6205, 0.3689, 0.0356], ["As", 0.8968, 0.1468, 0.0432], ["As", 0.6366, 0.883, 0.0452], ["As", 0.8669, 0.6086, 0.0489], ["Ga", 0.0043, 0.3063, 0.0036], ["Ga", 0.226, 0.0082, 0.9924], ["Ga", 0.0037, 0.7352, 0.0157], ["Ga", 0.2489, 0.5239, 0.0052], ["Ga", 0.5147, 0.2073, 0.9954], ["Ga", 0.7499, 0.0338, 0.0112], ["Ga", 0.5541, 0.7499, 0.9982], ["Ga", 0.7529, 0.496, 0.9948], ["Si", 0.2233, 0.4074, 0.4748], ["O", 0.3207, 0.421, 0.7706], ["Si", 0.4333, 0.5454, 0.5839], ["O", 0.097, 0.7902, 0.6252], ["Si", 0.1749, 0.6257, 0.8141], ["O", 0.3674, 0.9301, 0.5231], ["O", 0.0837, 0.3935, 0.5755], ["O", 0.0115, 0.87, 0.496], ["O", 0.6774, 0.2662, 0.9223], ["O", 0.8607, 0.2507, 0.8819], ["O", 0.1876, 0.5179, 0.447], ["O", 0.5014, 0.4147, 0.9156], ["P", 0.9396, 0.6821, 0.8327], ["Si", 0.627, 0.0041, 0.8778], ["O", 0.8037, 0.12, 0.5864], ["O", 0.3441, 0.6408, 0.7445], ["O", 0.7462, 0.3415, 0.602], ["Si", 0.6677, 0.4485, 0.6182], ["P", 0.7858, 0.6526, 0.5825], ["Si", 0.959, 0.8148, 0.6161], ["Si", 0.1421, 0.6801, 0.6524], ["O", 0.6127, 0.1105, 0.8462], ["O", 0.7675, 0.1925, 0.6599], ["Si", 0.3129, 0.0947, 0.8443], ["Si", 0.5825, 0.7491, 0.8494], ["Si", 0.9604, 0.7886, 0.6983], ["O", 0.9454, 0.4441, 0.4525], ["O", 0.7026, 0.7613, 0.5853], ["Si", 0.4275, 0.7189, 0.9162], ["O", 0.8867, 0.8532, 0.4307], ["O", 0.1799, 0.0353, 0.5022], ["Si", 0.729, 0.5246, 0.8319], ["Si", 0.9977, 0.5445, 0.956], ["O", 0.0666, 0.5663, 0.5295], ["Si", 0.1485, 0.4424, 0.8841], ["O", 0.437, 0.1966, 0.9495], ["O", 0.3666, 0.197, 0.64], ["O", 0.7054, 0.4824, 0.9449], ["P", 0.4246, 0.9371, 0.6783], ["Si", 0.3408, 0.8211, 0.8427], ["O", 0.4698, 0.8126, 0.6679], ["P", 0.5503, 0.0763, 0.7313], ["O", 0.036, 0.6439, 0.8018], ["O", 0.9861, 0.7335, 0.8686], ["O", 0.9172, 0.3923, 0.5263], ["O", 0.5157, 0.005, 0.9074], ["O", 0.1265, 0.2869, 0.7728], ["O", 0.9029, 0.1237, 0.7176], ["O", 0.5471, 0.6935, 0.8919], ["O", 0.7504, 0.8118, 0.9277], ["Si", 0.8469, 0.4006, 0.4823], ["O", 0.9244, 0.4417, 0.9811], ["Si", 0.3711, 0.4544, 0.9284], ["Si", 0.2164, 0.3521, 0.7441], ["O", 0.7438, 0.0467, 0.9009], ["O", 0.9743, 0.1814, 0.8206], ["P", 0.4111, 0.5596, 0.498], ["Si", 0.0258, 0.1334, 0.9432], ["O", 0.7383, 0.4947, 0.4846], ["O", 0.7767, 0.5941, 0.544], ["Si", 0.7739, 0.1746, 0.7063], ["O", 0.4621, 0.5869, 0.5393], ["O", 0.6382, 0.1097, 0.987], ["O", 0.2708, 0.393, 0.9013], ["Si", 0.8673, 0.0167, 0.5613], ["O", 0.4103, 0.3979, 0.6761], ["O", 0.8602, 0.7701, 0.8084], ["Si", 0.0407, 0.0128, 0.4946], ["O", 0.0644, 0.6951, 0.4437], ["O", 0.8872, 0.8177, 0.9867], ["O", 0.8881, 0.8099, 0.6579], ["Si", 0.5412, 0.1622, 0.8098], ["O", 0.3068, 0.4819, 0.5875], ["O", 0.1879, 0.1336, 0.8275], ["O", 0.6251, 0.1185, 0.4392], ["Si", 0.3114, 0.3009, 0.6659], ["O", 0.683, 0.067, 0.7187], ["O", 0.8934, 0.6398, 0.9461], ["O", 0.0715, 0.3395, 0.8651], ["O", 0.551, 0.0599, 0.7763], ["O", 0.1678, 0.4872, 0.7324], ["O", 0.0769, 0.062, 0.7637], ["O", 0.8744, 0.7508, 0.735], ["O", 0.9108, 0.6982, 0.5921], ["Si", 0.4648, 0.1168, 0.6196], ["Si", 0.1788, 0.4495, 0.6065], ["O", 0.0937, 0.6104, 0.9859], ["Si", 0.4042, 0.0758, 0.9268], ["O", 0.7304, 0.4563, 0.7904], ["O", 0.3774, 0.0354, 0.4555], ["O", 0.3563, 0.5964, 0.923], ["Si", 0.2904, 0.9622, 0.4827], ["O", 0.7486, 0.5697, 0.6165], ["P", 0.8072, 0.744, 0.9585], ["O", 0.5679, 0.4393, 0.7353], ["O", 0.2039, 0.354, 0.6404], ["O", 0.3492, 0.6686, 0.4842], ["O", 0.0685, 0.5004, 0.919], ["Si", 0.6599, 0.3657, 0.7619], ["O", 0.5362, 0.0879, 0.5221], ["O", 0.325, 0.4561, 0.5056], ["Si", 0.4168, 0.6846, 0.6577], ["O", 0.4902, 0.9569, 0.7193], ["O", 0.3375, 0.9867, 0.9565], ["O", 0.3423, 0.8038, 0.8902], ["O", 0.7094, 0.6775, 0.9857], ["O", 0.642, 0.8779, 0.8564], ["O", 0.8667, 0.6906, 0.4824], ["O", 0.8793, 0.1446, 0.9499], ["O", 0.9626, 0.0672, 0.5309], ["Si", 0.093, 0.1658, 0.7948], ["O", 0.6728, 0.6607, 0.4414], ["O", 0.4946, 0.1856, 0.7173], ["O", 0.8739, 0.9486, 0.7683], ["O", 0.2365, 0.8514, 0.4607], ["O", 0.8667, 0.5666, 0.8396], ["P", 0.8124, 0.8244, 0.7685], ["O", 0.6849, 0.4441, 0.8682], ["O", 0.641, 0.4264, 0.6639], ["O", 0.4601, 0.7737, 0.9581], ["O", 0.0813, 0.029, 0.9691], ["O", 0.5869, 0.1823, 0.6107], ["O", 0.461, 0.7664, 0.8252], ["Si", 0.6676, 0.8372, 0.5451], ["Si", 0.7276, 0.2043, 0.6141], ["Si", 0.9907, 0.2228, 0.8656], ["O", 0.6546, 0.746, 0.5092], ["O", 0.6847, 0.8267, 0.7679], ["O", 0.7949, 0.2753, 0.4706], ["O", 0.0057, 0.0661, 0.453], ["Si", 0.6437, 0.4038, 0.9121], ["P", 0.2654, 0.5509, 0.7605], ["O", 0.4361, 0.6602, 0.6114], ["O", 0.594, 0.2824, 0.7933], ["O", 0.4079, 0.0514, 0.5819], ["O", 0.4065, 0.1806, 0.8227], ["Si", 0.9681, 0.0146, 0.7386], ["O", 0.6587, 0.6471, 0.8289], ["O", 0.3372, 0.4303, 0.9739], ["O", 0.3168, 0.112, 0.8909], ["O", 0.508, 0.5157, 0.4714], ["O", 0.5026, 0.0148, 0.6508], ["O", 0.7698, 0.9342, 0.5396], ["Si", 0.7854, 0.1763, 0.914], ["O", 0.5433, 0.462, 0.5957], ["O", 0.0173, 0.9143, 0.71], ["O", 0.2299, 0.7526, 0.8237], ["O", 0.2515, 0.2686, 0.7082], ["O", 0.5007, 0.6001, 0.6829], ["O", 0.2983, 0.9581, 0.6796], ["O", 0.0456, 0.1258, 0.8961], ["O", 0.9353, 0.9348, 0.5936], ["O", 0.1225, 0.3601, 0.5052], ["O", 0.1188, 0.5614, 0.6277], ["Si", 0.5285, 0.4632, 0.6908], ["P", 0.4676, 0.0002, 0.5433], ["Si", 0.7349, 0.6387, 0.488], ["O", 0.1803, 0.5402, 0.8515], ["O", 0.2767, 0.2966, 0.4524], ["Si", 0.9625, 0.778, 0.4642], ["O", 0.0589, 0.6882, 0.6916], ["O", 0.5456, 0.8952, 0.5602], ["O", 0.2773, 0.6834, 0.6657], ["P", 0.045, 0.4392, 0.5331], ["O", 0.7474, 0.2885, 0.7338], ["O", 0.3352, 0.959, 0.8327], ["O", 0.078, 0.2561, 0.9603]]}, "structure_after_r2scan": {"lattice_angstrom": [[11.336, 0.0, 0.0], [0.0, 11.336, 0.0], [0.0, 0.0, 34.16]], "sites_fractional": [["Ga", 0.9728, 0.9818, 0.4091], ["Ga", 0.2524, 0.2549, 0.399], ["Ga", 0.0288, 0.5239, 0.4187], ["Ga", 0.2367, 0.6773, 0.4462], ["Ga", 0.4972, 0.034, 0.4188], ["Ga", 0.7312, 0.2192, 0.423], ["Ga", 0.5533, 0.5453, 0.4189], ["Ga", 0.7563, 0.7527, 0.4055], ["As", 0.1157, 0.3848, 0.369], ["As", 0.3806, 0.1251, 0.3667], ["As", 0.1257, 0.8771, 0.3727], ["As", 0.3728, 0.632, 0.3819], ["As", 0.6348, 0.379, 0.3788], ["As", 0.864, 0.1282, 0.3722], ["As", 0.6127, 0.8823, 0.3763], ["As", 0.8843, 0.62, 0.3704], ["Ga", 0.9958, 0.2475, 0.3313], ["Ga", 0.2474, 0.996, 0.3309], ["Ga", 0.0045, 0.7524, 0.3316], ["Ga", 0.2592, 0.5057, 0.3335], ["Ga", 0.5088, 0.2616, 0.3322], ["Ga", 0.7439, 0.9965, 0.3326], ["Ga", 0.4961, 0.7502, 0.3348], ["Ga", 0.7521, 0.4977, 0.3325], ["As", 0.125, 0.125, 0.2904], ["As", 0.375, 0.375, 0.2904], ["As", 0.125, 0.625, 0.2904], ["As", 0.375, 0.875, 0.2904], ["As", 0.625, 0.125, 0.2904], ["As", 0.875, 0.375, 0.2904], ["As", 0.625, 0.625, 0.2904], ["As", 0.875, 0.875, 0.2904], ["Ga", 0.0, 0.0, 0.2489], ["Ga", 0.25, 0.25, 0.2489], ["Ga", 0.0, 0.5, 0.2489], ["Ga", 0.25, 0.75, 0.2489], ["Ga", 0.5, 0.0, 0.2489], ["Ga", 0.75, 0.25, 0.2489], ["Ga", 0.5, 0.5, 0.2489], ["Ga", 0.75, 0.75, 0.2489], ["As", 0.125, 0.375, 0.2074], ["As", 0.375, 0.125, 0.2074], ["As", 0.125, 0.875, 0.2074], ["As", 0.375, 0.625, 0.2074], ["As", 0.625, 0.375, 0.2074], ["As", 0.875, 0.125, 0.2074], ["As", 0.625, 0.875, 0.2074], ["As", 0.875, 0.625, 0.2074], ["Ga", 0.0, 0.25, 0.1659], ["Ga", 0.25, 0.0, 0.1659], ["Ga", 0.0, 0.75, 0.1659], ["Ga", 0.25, 0.5, 0.1659], ["Ga", 0.5, 0.25, 0.1659], ["Ga", 0.75, 0.0, 0.1659], ["Ga", 0.5, 0.75, 0.1659], ["Ga", 0.75, 0.5, 0.1659], ["As", 0.125, 0.125, 0.1244], ["As", 0.375, 0.375, 0.1244], ["As", 0.125, 0.625, 0.1244], ["As", 0.375, 0.875, 0.1244], ["As", 0.625, 0.125, 0.1244], ["As", 0.875, 0.375, 0.1244], ["As", 0.625, 0.625, 0.1244], ["As", 0.875, 0.875, 0.1244], ["Ga", 0.0058, 0.9971, 0.0825], ["Ga", 0.2565, 0.2443, 0.083], ["Ga", 0.0009, 0.499, 0.0862], ["Ga", 0.2589, 0.7458, 0.0831], ["Ga", 0.4969, 0.9989, 0.0805], ["Ga", 0.7452, 0.254, 0.0814], ["Ga", 0.5039, 0.4928, 0.0803], ["Ga", 0.7501, 0.7492, 0.0837], ["As", 0.1343, 0.3845, 0.0465], ["As", 0.3588, 0.1125, 0.0387], ["As", 0.1293, 0.8637, 0.042], ["As", 0.3935, 0.6353, 0.0398], ["As", 0.6139, 0.3596, 0.0346], ["As", 0.8937, 0.1442, 0.0433], ["As", 0.6413, 0.8837, 0.0405], ["As", 0.8608, 0.6035, 0.0479], ["Ga", 0.9954, 0.2989, 0.0023], ["Ga", 0.2178, 0.9939, 0.9928], ["Ga", 0.9968, 0.7253, 0.0123], ["Ga", 0.2541, 0.5093, 0.0055], ["Ga", 0.5059, 0.1916, 0.9926], ["Ga", 0.7603, 0.0369, 0.003], ["Ga", 0.5488, 0.743, 0.9966], ["Ga", 0.7441, 0.4873, 0.9934], ["Si", 0.2237, 0.3918, 0.4734], ["O", 0.301, 0.3771, 0.7704], ["Si", 0.4356, 0.5117, 0.5829], ["O", 0.0998, 0.7517, 0.6208], ["Si", 0.1613, 0.5918, 0.8127], ["O", 0.3725, 0.9118, 0.5192], ["O", 0.0836, 0.3728, 0.5726], ["O", 0.0157, 0.8541, 0.4935], ["O", 0.6608, 0.2447, 0.921], ["O", 0.8467, 0.226, 0.8835], ["O", 0.1897, 0.5054, 0.4463], ["O", 0.4867, 0.394, 0.9129], ["P", 0.9262, 0.6533, 0.8292], ["Si", 0.6134, 0.9741, 0.8771], ["O", 0.815, 0.0924, 0.5886], ["O", 0.333, 0.5913, 0.742], ["O", 0.7506, 0.3145, 0.6014], ["Si", 0.6632, 0.4163, 0.6165], ["P", 0.7785, 0.6283, 0.5796], ["Si", 0.962, 0.7781, 0.6133], ["Si", 0.146, 0.6489, 0.6509], ["O", 0.5972, 0.0756, 0.8437], ["O", 0.7701, 0.1695, 0.6605], ["Si", 0.2983, 0.0651, 0.8423], ["Si", 0.5678, 0.721, 0.8489], ["Si", 0.9606, 0.7573, 0.6963], ["O", 0.9465, 0.4259, 0.4486], ["O", 0.7024, 0.7415, 0.5831], ["Si", 0.4131, 0.6948, 0.9161], ["O", 0.8863, 0.8428, 0.4292], ["O", 0.1833, 0.017, 0.4995], ["Si", 0.7161, 0.4986, 0.8317], ["Si", 0.986, 0.5339, 0.9543], ["O", 0.0724, 0.5486, 0.5265], ["Si", 0.1336, 0.4168, 0.8849], ["O", 0.4265, 0.1738, 0.9468], ["O", 0.3745, 0.1718, 0.6383], ["O", 0.6897, 0.4619, 0.9442], ["P", 0.4233, 0.907, 0.6726], ["Si", 0.3254, 0.7911, 0.8412], ["O", 0.4749, 0.7835, 0.6648], ["P", 0.5422, 0.0499, 0.7279], ["O", 0.0229, 0.6102, 0.799], ["O", 0.9731, 0.7162, 0.8628], ["O", 0.9175, 0.3812, 0.5235], ["O", 0.5014, 0.9761, 0.9062], ["O", 0.1045, 0.2414, 0.7668], ["O", 0.8961, 0.0927, 0.7187], ["O", 0.5296, 0.6642, 0.8905], ["O", 0.7364, 0.7953, 0.9249], ["Si", 0.8487, 0.3872, 0.4795], ["O", 0.9131, 0.4321, 0.9799], ["Si", 0.3588, 0.4314, 0.9287], ["Si", 0.2001, 0.3119, 0.742], ["O", 0.7283, 0.024, 0.8993], ["O", 0.9578, 0.1562, 0.8215], ["P", 0.4126, 0.5392, 0.4978], ["Si", 0.0084, 0.1128, 0.944], ["O", 0.7405, 0.4816, 0.4794], ["O", 0.7674, 0.5762, 0.5398], ["Si", 0.769, 0.146, 0.7069], ["O", 0.4669, 0.5592, 0.5387], ["O", 0.6323, 0.0995, 0.9833], ["O", 0.2557, 0.37, 0.9027], ["Si", 0.8741, 0.9912, 0.5618], ["O", 0.4031, 0.3746, 0.6739], ["O", 0.8415, 0.7298, 0.8026], ["Si", 0.0432, 0.997, 0.4946], ["O", 0.0632, 0.6826, 0.4402], ["O", 0.8812, 0.8044, 0.9817], ["O", 0.892, 0.7737, 0.6548], ["Si", 0.5282, 0.1285, 0.8075], ["O", 0.3051, 0.4568, 0.5854], ["O", 0.1735, 0.1115, 0.8272], ["O", 0.6241, 0.1112, 0.433], ["Si", 0.3103, 0.2706, 0.6644], ["O", 0.674, 0.0379, 0.7146], ["O", 0.8789, 0.6236, 0.9417], ["O", 0.0579, 0.3126, 0.8657], ["O", 0.5429, 0.0301, 0.7725], ["O", 0.1528, 0.4473, 0.7306], ["O", 0.0568, 0.0174, 0.7683], ["O", 0.871, 0.7126, 0.7305], ["O", 0.9066, 0.664, 0.5888], ["Si", 0.47, 0.0926, 0.6167], ["Si", 0.1794, 0.4194, 0.6053], ["O", 0.0814, 0.6037, 0.9825], ["Si", 0.3921, 0.0521, 0.9253], ["O", 0.7186, 0.4283, 0.7902], ["O", 0.3732, 0.0201, 0.451], ["O", 0.3412, 0.5737, 0.9244], ["Si", 0.2927, 0.9443, 0.4797], ["O", 0.7358, 0.5427, 0.6117], ["P", 0.797, 0.7295, 0.9554], ["O", 0.5602, 0.4053, 0.7344], ["O", 0.2048, 0.3161, 0.6361], ["O", 0.3503, 0.6503, 0.4856], ["O", 0.0531, 0.4837, 0.9171], ["Si", 0.6507, 0.3351, 0.7624], ["O", 0.5416, 0.0646, 0.5154], ["O", 0.3264, 0.4354, 0.5041], ["Si", 0.4227, 0.6539, 0.6566], ["O", 0.4784, 0.9338, 0.7144], ["O", 0.3207, 0.966, 0.9545], ["O", 0.3264, 0.7744, 0.8884], ["O", 0.7009, 0.6637, 0.9832], ["O", 0.6301, 0.8489, 0.855], ["O", 0.867, 0.6767, 0.48], ["O", 0.8583, 0.1121, 0.951], ["O", 0.9691, 0.0463, 0.5321], ["Si", 0.074, 0.1321, 0.7954], ["O", 0.6709, 0.6509, 0.44], ["O", 0.4892, 0.1599, 0.7134], ["O", 0.8507, 0.9093, 0.7633], ["O", 0.241, 0.833, 0.4571], ["O", 0.8545, 0.5393, 0.8388], ["P", 0.7968, 0.7819, 0.7625], ["O", 0.672, 0.4183, 0.8674], ["O", 0.6339, 0.3976, 0.662], ["O", 0.4514, 0.7555, 0.9563], ["O", 0.07, 0.0169, 0.9712], ["O", 0.5955, 0.1519, 0.6083], ["O", 0.4484, 0.7423, 0.8237], ["Si", 0.6695, 0.8221, 0.5437], ["Si", 0.7346, 0.1777, 0.6148], ["Si", 0.976, 0.197, 0.8668], ["O", 0.655, 0.7348, 0.5069], ["O", 0.6702, 0.7769, 0.7574], ["O", 0.7961, 0.2611, 0.4689], ["O", 0.0018, 0.0569, 0.4544], ["Si", 0.629, 0.3828, 0.9116], ["P", 0.2504, 0.5083, 0.7598], ["O", 0.4492, 0.6241, 0.6109], ["O", 0.5821, 0.2498, 0.7921], ["O", 0.4122, 0.0422, 0.5763], ["O", 0.3913, 0.1435, 0.8173], ["Si", 0.9544, 0.9787, 0.7391], ["O", 0.6444, 0.6201, 0.8276], ["O", 0.3343, 0.4067, 0.9747], ["O", 0.309, 0.0877, 0.8881], ["O", 0.5061, 0.4998, 0.4691], ["O", 0.5034, 0.9817, 0.6447], ["O", 0.7734, 0.9171, 0.5383], ["Si", 0.7666, 0.1521, 0.9143], ["O", 0.5407, 0.4193, 0.5921], ["O", 0.0088, 0.8859, 0.7085], ["O", 0.2198, 0.7179, 0.8204], ["O", 0.2456, 0.2351, 0.7053], ["O", 0.5024, 0.5724, 0.6838], ["O", 0.2966, 0.9235, 0.6695], ["O", 0.0275, 0.0978, 0.8969], ["O", 0.9406, 0.8981, 0.5905], ["O", 0.1206, 0.3419, 0.5021], ["O", 0.1192, 0.5265, 0.6286], ["Si", 0.5234, 0.4338, 0.6903], ["P", 0.472, 0.984, 0.5392], ["Si", 0.7356, 0.6242, 0.4877], ["O", 0.167, 0.5074, 0.85], ["O", 0.2769, 0.284, 0.4493], ["Si", 0.9626, 0.7641, 0.4621], ["O", 0.0658, 0.6635, 0.6901], ["O", 0.5478, 0.8811, 0.5583], ["O", 0.2825, 0.6538, 0.6618], ["P", 0.047, 0.4224, 0.531], ["O", 0.7398, 0.2584, 0.7343], ["O", 0.3111, 0.9282, 0.8305], ["O", 0.0508, 0.2432, 0.9566]]}, "definitions": "The barrier for holes is the channel's valence edge less the insulator's, and that for electrons is the insulator's conduction edge less the channel's. By our own rule, the glass's valence edge passes over one filled level for every 20 anions, which in oxides usually puts it 0.2 to 0.7 eV under the highest, and with nitrogen can put it further. Its conduction edge passes over up to as many empty levels that are spread over fewer than ten atoms.", "run_times": ["r²SCAN and HSE06 on the channel's crystal in our DFT code (8 atoms): 46 s on 16 vCPUs (Intel Xeon).", "melt, quench and vibrations of the glass with PET-MAD, 6 runs (124 atoms): 1,257 to 6,115 s each on 4 vCPUs (AMD EPYC, Intel Xeon).", "r²SCAN relaxation of the glass in our DFT code, 6 runs (124 atoms): 129 to 330 s each on 16 vCPUs (AMD EPYC, Intel Xeon).", "levels of the glass in our DFT code, once with HSE06 and twice with dielectric-dependent PBE0, 6 runs (124 atoms): 301 to 378 s each on 16 vCPUs (AMD EPYC).", "melt and quench of the insulator on the channel with PET-MAD, 10 runs (255 atoms): 1,343 to 5,840 s each on 16 vCPUs (AMD EPYC).", "r²SCAN relaxation of the stack in our DFT code, 10 runs (255 atoms): 295 to 1,275 s each on 16 vCPUs (AMD EPYC, Intel Xeon)."]}